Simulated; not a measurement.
{"formula": "C12H15Cl2CoN4O", "space_group": "P-1", "property": "relaxed structure and formation energy", "method": {"name": "r²SCAN+rVV10", "program": "dft", "known_error": "On molecular and organic crystals with hydrogen in our tests, none with a Hubbard U, it put 14 formation energies 0.1 eV per atom below their measured enthalpies, and made volumes 5% too small, on average. Its competing phases and elements may have used any of our builds. Put on one zero, their energies agreed within 0.13 meV per atom in nine of ten, but about one magnetic run in fifty ended in another state."}, "notes": ["The hull is built from a list of measured and predicted phases of these elements, in the same method. Most of those were relaxed by a learned potential and then loosely by DFT, which in a few left the potential's cell as it was.", "In our tests the cohesive energies of 22 transition metals missed by 0.4 eV per atom on average, and a compound carries its elements' errors in proportion.", "The formation energy leaves out zero-point energy, which matters with so much hydrogen, and in our tests those of compounds rich in N–H bonds lay 0.06 to 0.19 eV per atom below their measured enthalpies.", "The cohesive energy is relative to free atoms, and not to free molecules.", "An organic compound can lie far above the hull and still keep, since its bonds change only over high barriers.", "The groups are judged by their atoms' distances, and leave out bonds to metals.", "A label such as C1 counts that element's sites, in the structure's order.", "Our list of phases has no other structure of this formula, so none was compared.", "In a crystal of molecules, the gap in r²SCAN+rVV10 was typically 35 to 45% narrower than by G₀W₀ in our tests."], "structure": {"cell": {"a": 8.462, "b": 8.938, "c": 10.362, "alpha": 70.58, "beta": 74.73, "gamma": 74.41}, "sites": [["Co", "2i", 0.0585, 0.3429, 0.0897], ["C", "2i", 0.0635, 0.963, 0.7492], ["C", "2i", 0.0833, 0.6034, 0.6484], ["C", "2i", 0.1149, 0.764, 0.6374], ["C", "2i", 0.1586, 0.0563, 0.6375], ["C", "2i", 0.2132, 0.8508, 0.5223], ["C", "2i", 0.2379, 0.9976, 0.5233], ["C", "2i", 0.2994, 0.4916, 0.9108], ["C", "2i", 0.3617, 0.0976, 0.1581], ["C", "2i", 0.3639, 0.8593, 0.9592], ["C", "2i", 0.3923, 0.3389, 0.9859], ["C", "2i", 0.4352, 0.7095, 0.0385], ["C", "2i", 0.4664, 0.9579, 0.86], ["O", "2i", 0.4593, 0.3325, 0.6636], ["N", "2i", 0.0448, 0.8179, 0.7507], ["N", "2i", 0.0574, 0.4335, 0.235], ["N", "2i", 0.1412, 0.5117, 0.9482], ["N", "2i", 0.2926, 0.2427, 0.0846], ["H", "2i", 0.003, 0.001, 0.8421], ["H", "2i", 0.0562, 0.6031, 0.5509], ["H", "2i", 0.0425, 0.5568, 0.1936], ["H", "2i", 0.1685, 0.3932, 0.2711], ["H", "2i", 0.1943, 0.5087, 0.669], ["H", "2i", 0.1734, 0.1714, 0.6413], ["H", "2i", 0.2737, 0.7998, 0.4359], ["H", "2i", 0.2294, 0.8994, 0.9763], ["H", "2i", 0.2763, 0.0239, 0.2321], ["H", "2i", 0.3175, 0.0675, 0.4375], ["H", "2i", 0.3656, 0.5784, 0.8274], ["H", "2i", 0.3609, 0.6302, 0.1203], ["H", "2i", 0.417, 0.0784, 0.7995], ["H", "2i", 0.4356, 0.3449, 0.573], ["H", "2i", 0.4841, 0.5794, 0.3519], ["Cl", "2i", 0.0584, 0.2157, 0.9329], ["Cl", "2i", 0.3675, 0.3772, 0.3726]], "relaxed_in": "r²SCAN+rVV10", "before_relaxation": {"source": "a measured one from the Crystallography Open Database", "space_group": "P-1", "cell": {"a": 8.537, "b": 8.942, "c": 10.68, "alpha": 70.91, "beta": 75.05, "gamma": 75.56}, "sites": [["Co", "2i", 0.0566, 0.3433, 0.0899], ["C", "2i", 0.0728, 0.9601, 0.7482], ["C", "2i", 0.0768, 0.6019, 0.6535], ["C", "2i", 0.1109, 0.7632, 0.6419], ["C", "2i", 0.1651, 0.0511, 0.6388], ["C", "2i", 0.206, 0.8498, 0.5294], ["C", "2i", 0.2353, 0.9946, 0.5293], ["C", "2i", 0.2965, 0.4896, 0.9122], ["C", "2i", 0.356, 0.1027, 0.1594], ["C", "2i", 0.3747, 0.8567, 0.9595], ["C", "2i", 0.3888, 0.3374, 0.9866], ["C", "2i", 0.4431, 0.7106, 0.0383], ["C", "2i", 0.4753, 0.951, 0.8604], ["O", "2i", 0.4552, 0.3276, 0.6535], ["N", "2i", 0.0484, 0.8148, 0.7529], ["N", "2i", 0.0574, 0.4391, 0.2292], ["N", "2i", 0.1416, 0.511, 0.9485], ["N", "2i", 0.2881, 0.2442, 0.0861], ["H", "2i", 0.0244, 0.0004, 0.8231], ["H", "2i", 0.0444, 0.6053, 0.5709], ["H", "2i", 0.0448, 0.548, 0.1946], ["H", "2i", 0.1561, 0.403, 0.2565], ["H", "2i", 0.1764, 0.5199, 0.6653], ["H", "2i", 0.18, 0.1516, 0.6392], ["H", "2i", 0.2503, 0.8105, 0.4536], ["H", "2i", 0.2598, 0.8912, 0.9738], ["H", "2i", 0.2872, 0.0372, 0.2267], ["H", "2i", 0.3027, 0.0536, 0.4548], ["H", "2i", 0.3501, 0.5661, 0.8419], ["H", "2i", 0.3759, 0.6454, 0.1077], ["H", "2i", 0.4302, 0.0509, 0.8066], ["H", "2i", 0.4429, 0.3523, 0.5636], ["H", "2i", 0.4819, 0.5907, 0.3491], ["Cl", "2i", 0.0546, 0.2128, 0.941], ["Cl", "2i", 0.3627, 0.387, 0.3652]]}}, "values": {"formation_energy_eV_per_atom": -0.238, "energy_above_hull_meV_per_atom": 171, "cohesive_energy_eV_per_atom": 4.73, "band_gap_eV": 2.76, "gap_is_direct": false, "least_direct_gap_eV": 2.8, "density_g_per_cm3": 1.72, "volume_Å3_per_atom": 9.98, "magnetic_order": "none", "covalent_groups_of_non_metals_per_formula_unit": {"C6H8N2": 1, "C6H5N2": 1, "H2O": 1}, "dimensions_of_bonding": 0, "is_polar": false, "nearest_neighbours_Å": {"O–H": 0.98, "N–H": 1.03, "C–H": 1.08, "C–N": 1.27, "Co–N": 1.86, "H–Cl": 2.11}, "neighbours": {"Co": "5 N at 1.86 to 1.97 Å and 1 Cl at 2.27 Å [CoN₅Cl octahedron, angles 79 to 100°]", "C1, C7 and C8": "1 H at 1.08 to 1.09 Å, 1 N at 1.27 to 1.34 Å and 1 C at 1.38 to 1.46 Å (N–C–C 115 to 122°)", "C2": "2 H at 1.09 and 1.10 Å (107° apart), 1 N at 1.47 Å and 1 C at 1.49 Å (N–C–C 109°)", "C3 and C10": "1 N at 1.35 to 1.36 Å and 2 C at 1.39 to 1.49 Å", "C4, C5, C6, C9, C11 and C12": "1 H at 1.08 Å and 2 C at 1.38 to 1.39 Å (C–C–C 119°)", "O": "2 H at 0.98 Å (105° apart)", "N1 and N4": "2 C at 1.33 to 1.36 Å (119° apart) and 1 Co at 1.94 to 1.97 Å", "N2": "2 H at 1.03 Å (107° apart), 1 C at 1.47 Å and 1 Co at 1.93 Å (C–N–Co 110°)", "N3": "1 C at 1.27 Å and 2 Co at 1.86 and 1.88 Å", "H1, H2, H5, H6, H7, H8, H9, H10, H11, H12 and H13": "1 C at 1.08 to 1.10 Å", "H3 and H4": "1 N at 1.03 Å, facing 1 Cl at 2.11 to 2.16 Å (N–H···Cl 155 to 161°)", "H14 and H15": "1 O at 0.98 Å, facing 1 Cl at 2.21 Å (O–H···Cl 176 to 177°)", "Cl1": "1 H at 2.11 Å (bonded to another atom) and 1 Co at 2.27 Å", "Cl2": "3 H (1 at 2.16 and 2 at 2.21 Å)"}, "shortest_distances_of_other_pairs_Å": {"Co–Co": 2.89}, "lowest_mixture_of_other_formulas": [{"formula": "NH4Cl", "space_group": "P-43m", "share_of_atoms": 0.343, "formation_energy_eV_per_atom": -0.706, "structure_is_from": "the Materials Project"}, {"formula": "C", "share_of_atoms": 0.336}, {"formula": "NH3", "space_group": "P2_13", "share_of_atoms": 0.114, "formation_energy_eV_per_atom": -0.365, "structure_is_from": "the Materials Project"}, {"formula": "NH3·H2O", "space_group": "Pbca", "share_of_atoms": 0.1, "formation_energy_eV_per_atom": -0.675}, {"formula": "NH4CH2O2N", "space_group": "Ibam", "share_of_atoms": 0.079, "formation_energy_eV_per_atom": -0.731, "structure_is_from": "the Materials Project"}, {"formula": "Co", "share_of_atoms": 0.029}], "energy_above_that_mixture_meV_per_atom": 171}, "measured": ["Measured at 250 K: a = 8.537 Å, b = 8.942 Å, c = 10.680 Å, α = 70.91°, β = 75.05° and γ = 75.56° (Panja and Guionneau, Dalton transactions, 2013; COD 7023843). The relaxed volume is 4.6% smaller. In the measured cell, the relaxed fractional coordinates put every atom but H within 0.15 Å of its measured place, and every H within 0.26 Å. A measured place of H is often rough, above all where it was found with X-rays, which hardly see H and put it too near the atom that it is bonded to."], "notes_on_the_results": {"notes": ["DFT reaches this structure both by itself and after a learned potential has taken the relaxation's first steps. No distortion of lower symmetry was looked for, except any that an order of spins or orbitals brings, so the crystal may be unstable against one.", "Through its 5 N and 1 Cl, Co shares an edge with 1 Co. That count leaves out C and O.", "The strongest bonds, judged by their lengths, form separate Co₂C₂₄N₈H₂₆Cl₂ and H₂O groups and single Cl atoms, and the shortest contact between those is H–Cl at 2.16 Å. Between atoms other than H it is N–Cl at 3.16 Å.", "The formation energy is relative to ferromagnetic fcc Co (lower in r²SCAN+rVV10 than its usual form), graphite, O₂ molecules, N₂ molecules, H₂ molecules and Cl₂ molecules.", "No moments survive from a start with parallel spins.", "The band gap is indirect, from the zone-boundary point k = (0.5, 0, 0) to a point near k = (0.08, 0.35, 0.04). The least direct gap lies at a point near k = (0.16, 0.35, 0.07). Here k is in the reciprocal axes of the conventional cell."]}, "run_times": {"relaxation_and_ground_state": ["The learned potential PET-OMat, first guess at the structure, which DFT may not use (70 atoms): 28 s on 4 vCPUs (Intel Xeon).", "r²SCAN+rVV10 single point, 4 runs (70 atoms, 18 k-points, spin-polarised): 13 to 36 s each on 16 vCPUs, summing to 1.9 min.", "r²SCAN+rVV10 relaxation, 4 runs (70 atoms): from 8 s (18 k-points, 2 steps) to 78 s (18 k-points, 13 steps) on 16 vCPUs, summing to 3.2 min.", "r²SCAN+rVV10 single point with band energies, 3 runs (70 atoms, 18 k-points): from 13 s (bands at 30 k-points) to 21 s (bands at 69 k-points) on 16 vCPUs, summing to 53 s.", "Together these used 98 vCPU-minutes."]}}